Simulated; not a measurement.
{"formula": "Sb2TeSe2", "space_group": "Pnma", "property": "spin–orbit splittings at the band edges", "method": {"name": "r²SCAN with spin–orbit coupling", "program": "dft", "known_error": "In our tests on 11 semiconductors with no atom heavier than tellurium, r²SCAN's split-off energies were typically 5% under the measured ones (in Carrier and Wei, arXiv:cond-mat/0403409), while its gaps are usually too narrow, and its spin splittings have had only one test against measurement (Sakano et al., arXiv:1205.3005)."}, "notes": ["The bands, and so the gap, were made self-consistent with spin–orbit coupling, with no atom moved.", "The crystal has an inversion, which with time reversal keeps every level twofold, so no band's spins are split.", "Coordinates of k are in the reciprocal axes of the conventional cell.", "The remaining notes are on the crystal's structure and ground state.", "Without spin–orbit coupling, a narrow gap in r²SCAN+rVV10 of a compound of Sb, Te, Hg or Tl can be too wide as well as too narrow."], "caution": "The crystal's structure or ground state is in some doubt; see the notes after the results.", "structure": {"cell": {"a": 8.672, "b": 5.703, "c": 12.73}, "sites": [["Sb", "4c", 0.1565, 0.25, 0.094], ["Sb", "4c", 0.1473, 0.25, 0.7719], ["Te", "4c", 0.3723, 0.25, 0.9305], ["Se", "4c", 0.3705, 0.25, 0.2387], ["Se", "4c", 0.399, 0.25, 0.5992]], "relaxed_in": "r²SCAN+rVV10", "starting_structure": "a calculated one from the Alexandria database"}, "values": {"r²SCAN_gap_without_the_coupling_eV": 0.22, "r²SCAN_gap_with_the_coupling_eV": 0.21, "valence_top_at": "near k = (0, 0.46, 0)", "conduction_bottom_at": "near k = (0, 0.49, 0.5)", "valence_spin_splitting_meV": 0, "valence_spin_splitting_coefficient_α_eV_Å": 0, "conduction_spin_splitting_meV": 0, "conduction_spin_splitting_coefficient_α_eV_Å": 0}, "ground_state": {"method": "r²SCAN+rVV10", "program": "dft", "energy_above_hull_meV_per_atom": 92, "magnetic_order": "none"}, "notes_on_the_results": {"notes": ["Without the coupling, neither edge is a threefold level that lies clear of the other bands, so no split-off energy is given.", "The remaining notes are on the crystal's structure and ground state.", "Another structure of this formula, one from the Materials Project in space group R3m, whose strongest bonds, judged by their lengths, form layers, lies 83 meV per atom below the crystal.", "The ground state's band edges weren't searched for again with spin–orbit coupling, so its gap with that may be too wide."]}, "run_times": {"this_property": ["r²SCAN single point, 2 runs (20 atoms): 17 s (16 k-points) and 28 s (60 k-points) on 4 vCPUs (AMD EPYC).", "r²SCAN single point with band energies, 4 runs (20 atoms, 36 k-points): from 14 s (bands at 14 k-points) to 27 s (bands at 50 k-points) on 16 vCPUs (AMD EPYC), summing to 94 s.", "r²SCAN+SOC single point with band energies (20 atoms, 45 k-points, with a search for the band edges over many further k-points): 48 s on 16 vCPUs (AMD EPYC).", "Together these used 41 vCPU-minutes."]}}